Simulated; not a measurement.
{"formula": "Ca2FeTeO6", "space_group": "P-1", "property": "dielectric response", "method": {"name": "r²SCAN+U (U = 2.5 eV on Fe) finite displacements for the vibrations and the Born charges, by forces and Berry phases, and HSE06 perturbation theory for the electronic permittivity, at 0 K, in its magnetic order", "program": "dft", "known_error": "In our tests of this method on magnetic insulators in which HSE06 gave a value, most of them with a U, the electronic permittivity was typically 5% from the measured one (12 crystals, whose mean errors reached 10%), and the static one typically 7% (15, many measured at room temperature, whose mean errors reached 21%)."}, "notes": ["Perturbation theory here doesn't take r²SCAN with spin, so the electronic permittivity is HSE06's, on the same structure.", "The indices and the reflectance, at normal incidence, hold well below the gap and above the vibrations, and the polarisability is by Clausius and Mossotti's relation. A single permittivity is a mean over directions, and the single index and the reflectance follow from the mean electronic permittivity. The principal indices are listed lowest first, and the birefringence is their spread.", "Tensors have x along a and y in the plane of a and b, and a Born tensor is that of the atom at its site's listed position, with a row for each direction of the field. An element's sites are numbered in the structure's order.", "The listed frequencies are harmonic, at Γ and transverse, with each degenerate set given once. Stability away from Γ wasn't calculated.", "The values leave out spin–orbit coupling.", "The remaining notes are on the crystal's structure and ground state.", "In our tests on oxides, the gap in r²SCAN with a U missed measured ones by 0.5 eV on average, and was about as often too wide as too narrow.", "r²SCAN+U can choose the wrong magnetic order, or give one to a crystal that really has none."], "values": {"static_permittivity": 15.7, "electronic_permittivity": 3.76, "ionic_permittivity": 12.0, "refractive_index": 1.94, "principal_refractive_indices": [1.932, 1.935, 1.95], "birefringence": 0.018, "reflectance_below_the_gap": 0.102, "electronic_polarisability_Å3_per_formula_unit": 13.8, "static_permittivity_tensor": [[11.0, -0.7, -0.3], [-0.7, 17.7, -4.9], [-0.3, -4.9, 18.6]], "electronic_permittivity_tensor": [[3.8, -0.01, -0.02], [-0.01, 3.74, 0], [-0.02, 0, 3.74]], "born_charges_e": [{"site": "Ca", "mean": 2.47, "tensor": [[2.58, -0.06, -0.02], [0.04, 2.39, -0.06], [0.07, -0.04, 2.45]]}, {"site": "Fe", "mean": 2.47, "tensor": [[2.58, 0.13, 0.5], [-0.24, 2.25, -0.07], [0.22, -0.08, 2.58]]}, {"site": "Te", "mean": 4.98, "tensor": [[4.99, -0.4, -0.13], [0.03, 5.06, -0.01], [0.18, -0.06, 4.89]]}, {"site": "O1", "mean": -2.03, "tensor": [[-1.92, -0.12, -0.13], [-0.19, -2.28, -0.47], [-0.19, -0.44, -1.91]]}, {"site": "O2", "mean": -2.14, "tensor": [[-2.31, 0.43, -0.43], [0.45, -2.03, 0.35], [-0.48, 0.34, -2.07]]}, {"site": "O3", "mean": -2.02, "tensor": [[-2.12, -0.12, 0.41], [-0.19, -1.74, 0.22], [0.41, 0.21, -2.2]]}], "infrared_active_frequencies_cm-1": [122, 189, 205, 213, 233, 259, 275, 311, 359, 368, 386, 417, 632, 636, 679], "permittivity_that_each_adds": [4.79, 0.28, 1.98, 0.35, 0.13, 0.8, 0.59, 0.12, 0.48, 0.18, 0.8, 0.75, 0.24, 0.29, 0.21], "other_optical_frequencies_cm-1": [108, 132, 200, 219, 233, 304, 415, 428, 466, 579, 583, 717], "highest_polar_longitudinal_frequency_cm-1": 776}, "structure": {"cell": {"a": 5.531, "b": 5.502, "c": 5.529, "alpha": 118.97, "beta": 91.73, "gamma": 118.85}, "sites": [["Ca", "2i", 0.2704, 0.5022, 0.7416], ["Fe", "1a", 0, 0, 0], ["Te", "1f", 0.5, 0, 0.5], ["O", "2i", 0.1653, 0.538, 0.2834], ["O", "2i", 0.309, 0.1098, 0.3111], ["O", "2i", 0.3334, 0.1224, 0.8023]], "relaxed_in": "r²SCAN+U (U = 2.5 eV on Fe)", "starting_structure": "a calculated one from the Alexandria database"}, "ground_state": {"method": "r²SCAN+U", "program": "dft", "energy_above_hull_meV_per_atom": 56, "magnetic_order": "antiferromagnetic"}, "notes_on_the_results": {"notes": ["Of the 12.0 that the ions add to the mean permittivity, 4.79 comes from the vibration at 122 cm⁻¹ (kinetic energy 52% Ca and 41% O) and 1.98 from that at 205 cm⁻¹ (64% Ca, 18% O and 15% Te). The polar vibrations' mean frequency, weighted by what each adds and taken over inverse squares, is 168 cm⁻¹.", "The lowest optical vibration's kinetic energy is 80% O and 20% Ca, and the highest one's 100% O.", "The structure's symmetry forbids piezoelectricity.", "For comparison, the crystal was relaxed again and calculated wholly in PBEsol, with a U of 3.5 eV on Fe. Its volume there is 0.6% smaller. Its gap on the k-mesh is then 1.42 eV. That gives a mean electronic permittivity of 4.53 and a static one of 18.3, with the lowest vibration at 107 cm⁻¹. That relaxation, and any run in PBEsol with phonons or Berry phases, count in this record's times, but not in its values."]}, "run_times": {"this_property": ["r²SCAN+U finite-difference Γ-point phonons with their ground state (20 atoms, 64 k-points, spin-polarised): 25 min on 16 vCPUs (Intel Xeon).", "r²SCAN+U single point with Berry-phase polarisation, 31 runs (20 atoms, 100 k-points, spin-polarised): 27 to 92 s each on 16 vCPUs (Intel Xeon), summing to 30 min.", "HSE06 single point (20 atoms, 24 k-points, spin-polarised): 6.1 min on 16 vCPUs (Intel Xeon).", "HSE06 DFPT permittivity and Born charges with their ground state (20 atoms, 24 k-points, further k-points of its own for the field's response, spin-polarised): 6.2 min on 32 vCPUs (Intel Xeon).", "PBEsol+U single point, 4 runs (20 atoms, spin-polarised): from 11 s (24 k-points, light settings) to 17 s (36 k-points) on 4 vCPUs (AMD EPYC), summing to 57 s.", "PBEsol+U single point (20 atoms, 150 k-points, spin-polarised): 17 s on 16 vCPUs (AMD EPYC).", "PBEsol+U search for the lowest filling of the orbitals, 2 runs (20 atoms, 12 k-points, spin-polarised, light settings): 9 to 11 s each on 4 vCPUs (AMD EPYC).", "PBEsol+U relaxation (20 atoms, 36 k-points, spin-polarised, 6 steps): 16 s on 16 vCPUs (AMD EPYC).", "PBEsol+U single point with band energies, 2 runs (20 atoms, 150 k-points, spin-polarised): 18 s (bands at 16 k-points) and 39 s (bands at 147 k-points) on 16 vCPUs (AMD EPYC).", "PBEsol+U DFPT Γ-point phonons, permittivity and Born charges with their ground state (20 atoms, 96 k-points, 192-point k-mesh for the field's response in a reduced basis, spin-polarised): 1.8 h on 16 vCPUs (Intel Xeon).", "Together these used 49 vCPU-hours."]}}